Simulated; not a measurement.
{"formula": "C16H12F2N2O2", "space_group": "P-1", "property": "orbital make-up of the electronic states", "method": {"name": "r²SCAN+rVV10, with Löwdin's projections of the states", "program": "our DFT code", "known_error": "In our tests on 61 crystals, our DFT code and VASP agreed within 0.05 eV on a centre and 1 point on a share nine times in ten, but another choice of orbitals often changes a share by 10 to 60% of itself, and typically moves a centre by 0.1 eV, or by 0.3 for an early metal's d and 0.7 for a metal's p."}, "notes": ["Our DFT code projects the states on free atoms' orbitals, made orthogonal by Löwdin's method, and our own script averages over energy, so counts and shares are approximate.", "A shell's centre is the mean energy of the middle 80% of its filled states, over all its element's atoms, and its marks are the means around their 10% and 90% points. Its count includes its share of the bonds, so a formally empty shell has one too.", "What a shell has below the lowest energy that is counted, as in the 2s bands of N, O and F, is left out, so its count can be short.", "Energies are from the valence-band top, and states are counted down to −12 eV. A shell may have gaps between its marks, so its centre is a mean and needn't be a level. Weight in a distant band can pull a mark far out, and the centre too.", "The shares of the highest filled and the lowest empty state are means over any states that are degenerate with them. Those within 0.3 eV can differ, since a flatter band nearby can outweigh that state.", "The rest of the states lies in shells that aren't named, such as most elements' outer s, or in no orbital, as between the atoms.", "The remaining notes are on the crystal's structure and ground state.", "In a crystal of molecules, the gap in r²SCAN+rVV10 was typically 35 to 45% narrower than by G₀W₀ in our tests."], "values": {"filled_shells": {"C 2p": {"electrons_per_atom": 2.6, "centre_eV": -5.43, "lower_mark_eV": -9.6, "upper_mark_eV": -1.5}, "H 1s": {"electrons_per_atom": 0.6, "centre_eV": -5.96, "lower_mark_eV": -9.7, "upper_mark_eV": -3.2}, "O 2p": {"electrons_per_atom": 4.2, "centre_eV": -4.69, "lower_mark_eV": -8.2, "upper_mark_eV": -1.1}, "N 2p": {"electrons_per_atom": 3.8, "centre_eV": -4.68, "lower_mark_eV": -8.9, "upper_mark_eV": -1.2}, "F 2p": {"electrons_per_atom": 5.3, "centre_eV": -6.3, "lower_mark_eV": -9.7, "upper_mark_eV": -3.6}}, "shares_within_0.3_eV_of_the_valence_band_top_percent": {"C 2p": 53, "N 2p": 39, "O 2p": 3, "H 1s": 2, "the rest": 3}, "shares_within_0.3_eV_of_the_conduction_band_bottom_percent": {"C 2p": 70, "O 2p": 17, "H 1s": 5, "N 2p": 5, "the rest": 3}, "shares_of_the_highest_filled_state_percent": {"C 2p": 54, "N 2p": 37, "O 2p": 4, "H 1s": 3, "the rest": 3}, "shares_of_the_lowest_empty_state_percent": {"C 2p": 71, "O 2p": 16, "N 2p": 5, "H 1s": 5, "the rest": 3}}, "structure": {"cell": {"a": 8.757, "b": 8.643, "c": 9.723, "alpha": 75.36, "beta": 72.44, "gamma": 75}, "sites": [["C", "2i", 0.0037, 0.1791, 0.364], ["C", "2i", 0.0511, 0.1547, 0.7708], ["C", "2i", 0.099, 0.9967, 0.72], ["C", "2i", 0.1471, 0.7202, 0.6073], ["C", "2i", 0.1675, 0.5871, 0.5426], ["C", "2i", 0.1836, 0.1816, 0.8292], ["C", "2i", 0.1951, 0.6065, 0.925], ["C", "2i", 0.2206, 0.4866, 0.0445], ["C", "2i", 0.2514, 0.9046, 0.6944], ["C", "2i", 0.2872, 0.7374, 0.6592], ["C", "2i", 0.3142, 0.6058, 0.7921], ["C", "2i", 0.3512, 0.1408, 0.7249], ["C", "2i", 0.3579, 0.3624, 0.039], ["C", "2i", 0.3873, 0.9716, 0.6946], ["C", "2i", 0.4546, 0.4843, 0.7815], ["C", "2i", 0.4719, 0.366, 0.9048], ["H", "2i", 0.0273, 0.2534, 0.679], ["H", "2i", 0.0661, 0.8432, 0.1465], ["H", "2i", 0.084, 0.699, 0.9363], ["H", "2i", 0.1458, 0.2937, 0.4215], ["H", "2i", 0.1587, 0.3081, 0.8424], ["H", "2i", 0.1828, 0.1039, 0.9377], ["H", "2i", 0.2455, 0.1125, 0.3641], ["H", "2i", 0.3552, 0.2249, 0.6187], ["H", "2i", 0.3775, 0.2718, 0.135], ["H", "2i", 0.4006, 0.7245, 0.5722], ["H", "2i", 0.4499, 0.1527, 0.7656], ["H", "2i", 0.4487, 0.5163, 0.319], ["O", "2i", 0.0305, 0.0484, 0.2983], ["O", "2i", 0.4717, 0.1069, 0.3357], ["N", "2i", 0.1378, 0.1899, 0.3948], ["N", "2i", 0.1893, 0.4745, 0.489], ["F", "2i", 0.1072, 0.4916, 0.1735], ["F", "2i", 0.3915, 0.752, 0.1057]], "relaxed_in": "r²SCAN+rVV10", "starting_structure": "a measured one from the Crystallography Open Database"}, "ground_state": {"method": "r²SCAN+rVV10", "program": "our DFT code", "energy_above_hull_meV_per_atom": 307, "magnetic_order": "none"}, "notes_on_the_results": {"notes": ["The remaining notes are on the crystal's structure and ground state.", "Its volume ends 7% smaller than in the measured structure from which it began. The calculation leaves out thermal and zero-point expansion."]}, "run_times": {"this_property": ["Our DFT code, r²SCAN+rVV10 single point with density of states (68 atoms, 3×3×3 k-mesh, 294-point k-mesh for the density of states): 89 s on 16 vCPUs (AMD EPYC)."]}}